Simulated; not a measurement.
{"formula": "C6H6CdN10O2S", "space_group": "P-1", "property": "effective masses", "method": {"name": "r²SCAN+rVV10 without spin–orbit coupling or phonons, as the bare bands' conductivity masses, averaged over each edge's carriers at 300 K", "program": "The DFT code and BoltzTraP2 26.3.1"}, "notes": ["A carrier's mass is the harmonic mean over directions.", "The distance to the next band is the least at one k-point, among the states within 0.1 eV of the edge.", "A density-of-states mass gives the effective density of states at 300 K, and can lie under the conductivity mass where a band isn't parabolic.", "Values are capped at 50 mₑ. A heavier mass is only rough, and the interpolation's noise can make it far too light.", "Coordinates of k are in the reciprocal axes of the conventional cell.", "The remaining notes are on the crystal's structure and ground state.", "r²SCAN makes azides too stable beside N₂. So an azide can seem stable though the real one would release energy by giving off N₂.", "The gap in r²SCAN+rVV10 is typically 20 to 30% too narrow, by our tests."], "caution": "Some of these results are doubtful; see the notes after them.", "values": {"electron_mass_mₑ": 7.2, "electron_masses_by_direction_mₑ": {"at 10° from c": 3.3, "at 25° from [1−10]": 14, "at 19° from [110]": 26}, "electron_mass_within_layers_mₑ": 5.5, "electron_density_of_states_mass_mₑ": 7.9, "effective_density_of_conduction_states_at_300_K_per_cm3": 5.6e+20, "conduction_bottom_at": "near k = (0.1, 0.29, 0.5)", "distance_to_the_next_conduction_band_eV": 0.13, "hole_mass_mₑ": 10, "hole_masses_by_direction_mₑ": {"at 5° from [110]": 4.7, "at 28° from [1−10]": 13, "normal to the ab plane": "over 50"}, "hole_mass_within_layers_mₑ": 13, "hole_density_of_states_mass_mₑ": 8.8, "effective_density_of_valence_states_at_300_K_per_cm3": 6.6e+20, "valence_top_at": "zone-boundary point k = (0, 0.5, 0.5)", "distance_to_the_next_valence_band_eV": 0.01}, "structure": {"cell": {"a": 6.535, "b": 9.841, "c": 10.751, "alpha": 64.88, "beta": 81.98, "gamma": 89.3}, "sites": [["Cd", "2i", 0.2335, 0.0103, 0.072], ["C", "2i", 0.0056, 0.3831, 0.183], ["C", "2i", 0.0976, 0.8569, 0.7485], ["C", "2i", 0.1493, 0.3125, 0.1312], ["C", "2i", 0.2521, 0.6728, 0.3368], ["C", "2i", 0.2792, 0.602, 0.4721], ["C", "2i", 0.3145, 0.8514, 0.3954], ["O", "2i", 0.4197, 0.5442, 0.7347], ["O", "2i", 0.4885, 0.1783, 0.364], ["N", "2i", 0.0834, 0.1642, 0.1745], ["N", "2i", 0.0784, 0.1486, 0.8793], ["N", "2i", 0.1518, 0.7256, 0.7401], ["N", "2i", 0.1659, 0.1895, 0.7628], ["N", "2i", 0.2438, 0.2298, 0.6489], ["N", "2i", 0.2734, 0.8266, 0.2913], ["N", "2i", 0.3192, 0.7174, 0.5091], ["N", "2i", 0.324, 0.6388, 0.0059], ["N", "2i", 0.3795, 0.758, 0.9858], ["N", "2i", 0.4354, 0.8829, 0.9632], ["H", "2i", -0.0053, 0.4979, 0.1684], ["H", "2i", 0.1954, 0.959, 0.6989], ["H", "2i", 0.222, 0.6238, 0.2681], ["H", "2i", 0.2935, 0.3605, 0.0646], ["H", "2i", 0.2774, 0.4849, 0.5439], ["H", "2i", 0.3449, 0.959, 0.3952], ["S", "2i", 0.3772, 0.6971, 0.6623]], "relaxed_in": "r²SCAN+rVV10", "starting_structure": "a measured one from the Crystallography Open Database"}, "ground_state": {"method": "r²SCAN+rVV10", "program": "dft", "energy_above_hull_meV_per_atom": 405, "magnetic_order": "none"}, "notes_on_the_results": {"notes": ["The conduction band comes within 0.02 eV of its bottom at the zone-boundary point k = (0, 0.5, 0.5) too.", "Holes, whose edge lies at the zone-boundary point k = (0, 0.5, 0.5): 4.67 mₑ at 5° from [110], 12.6 at 28° from [1−10] and 220 normal to the ab plane, with a harmonic mean of 10.1. Within the layers the mass runs from 8.40 mₑ at 17° from a to 33.7 at 9° from [10−1], with a harmonic mean of 13.4. Their density-of-states mass, with all bands and valleys, is 8.80 mₑ. At the edge's own wavevector, the next band lies 0.20 eV lower. Among the states within 0.1 eV of the edge, that vertical distance falls to about 0.01 eV."], "on_the_method": {"known_error": "We have no test on bands as narrow as its electrons' and holes', whose masses depend strongly on the functional, and whose real carriers often hop as small polarons."}}, "run_times": {"this_property": ["r²SCAN+rVV10 single point with band energies, 6 runs (52 atoms, 16 k-points): from 10 s (bands at 2 k-points) to 66 s (bands at 320 k-points) on 16 vCPUs (AMD EPYC), summing to 3.5 min.", "BoltzTraP2, band interpolation and Boltzmann transport (52 atoms, 9 bands, 330 irreducible k-points): 6 s on 4 vCPUs (AMD EPYC).", "Together these used 57 vCPU-minutes."]}}